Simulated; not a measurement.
{"material": "amorphous HfAl₂O₅", "defect": "interstitial N", "method": "These results are calculated by density functional theory, in the hybrid HSE06 unless a key names another functional. The film is modelled by 6 periodic cells, with no surface, which were chosen from 8 for a low energy and a wide gap. First the learned potential PET-MAD-S 1.6 quenched them from the melt at about 70 K/ps, with springs to keep hot anions from pairing. r²SCAN then aged each by keeping whichever of over 100 local disturbances lowered it, and r²SCAN+rVV10 relaxed it to zero stress. Plain r²SCAN then relaxed its atoms once more. Each site is a random hollow of a cell. The film only relaxes about the defect, and isn't melted or annealed with it, so an impurity that was there during growth may be bonded otherwise. The search can move the defect by a bond or more, and to another place at each charge. Our plane-wave PAW DFT code relaxed each charge at fixed volume and spin, first in r²SCAN (500 eV) from distorted starts and from the neighbouring charges' structures, and then in HSE06 (450 eV) from the best of those, at the k-point (¼, ¼, ¼), with Γ too for the band edges. Spin–orbit coupling and zero-point motion are left out. Charged cells have Kumagai and Oba's correction, and vertical levels that of Gake et al., both in our own code, with the film's dielectric constants from perturbation theory in r²SCAN, at Γ in one to three of its cells.", "known_error": "In our tests, mostly on vacancies, H and main-group guests in oxides and nitrides, a site's thermodynamic level in HSE06 moved by 0.05 eV in VASP at the same structures (root mean square), by 0.2 in a cell four times as large, and by 0.2 with 60% more starts, which moved a mean of six sites by 0.1. Most hardly moved, and a few by 1 eV or more. Those starts moved HSE06's vertical levels by 0.4 eV, and formation energies in both HSE06 and r²SCAN by 0.2, apart from two sites in Si₃N₄. Where we compared them, HSE06's gaps of such cells lay from about 1.5 eV under measured ones (SiO₂ and AlN) to about 1 over (Nb₂O₅), so whether a level near an edge is in a real film's gap isn't settled.", "check_against_measurements": "In HSE06, eleven vertical levels in amorphous oxides were 0.9 eV from measured absorption, photoemission and detrapping energies (root mean square), which misses our bar of 0.6, though an absorption also has the attraction that these leave out. The error in a change was 1.2 eV, against 2.1 for predicting none. HSE06's thermodynamic levels in two silicate glasses failed against redox potentials in melts: under 80% of pairs were in order, and changes were worse than predicting none. A melt compensates each charge and these cells don't, and the errors follow the defect's charge, by about 1 eV for each unit.", "definitions": "A level is the Fermi level at which two relaxed charges are equal in energy, whatever barrier lies between them. A vertical level keeps the atoms of its first charge, and has no attraction between electron and hole. Each method's edges are its own highest filled and lowest empty levels of the same cell with nothing added. They can be tail states, and they and the film's own traps can lie on the miscoordinated atoms that a fast quench leaves. U is the level at which a charge gains an electron less that at which it loses one. It is given only at sites where every carrier is on or beside the defect, so its mean needn't be the difference of the mean levels. A carrier counts as spread if under about half of it lies in a sphere of 15 atoms' volume. So small a cell can't hold a shallow, hydrogen-like state. A state with no unpaired electron is spin-restricted. Each method has its own state of each charge, which is the lowest that it found, except that one with a spread carrier has to be 0.7 eV lower to count, and one with a carrier trapped elsewhere 0.5 eV. Charges that weren't tried can be lower, as the film itself can trap further carriers. A bond is any contact within 0.45 Å of the covalent radii's sum that no third atom bridges at over 80°. Formation energies have the Fermi level at the method's own valence edge, and exchange atoms with N₂ molecules. They leave out what the glass itself gained, where undoing the defect shows a gain. An atom's spin or share is that in its Voronoi cell.", "charges_tried": ["+1", "0", "−1", "−2", "−3"], "site": "6 of 6", "place_angstrom": [2.55, 9.11, 7.14], "the_host_cells_atoms_by_number_of_bonds_in_r2scan": {"Al": {"4": 12, "5": 16}, "Hf": {"5": 1, "6": 6, "7": 6, "8": 1}, "O": {"2": 1, "3": 59, "4": 10}}, "structure_before_relaxing_made_from_the_r2scan_host": {"lattice_angstrom": [[10.791, 0.1, -0.042], [0.098, 10.955, 0.252], [-0.041, 0.252, 10.757]], "positions_angstrom": {"Al1": [6.26, 1.24, 0.0], "Al2": [2.2, 8.17, 2.0], "Al3": [8.25, 2.68, 8.55], "Al4": [1.73, 4.39, 8.65], "Al5": [5.03, 7.85, 1.93], "Al6": [6.22, 3.87, 6.17], "Al7": [8.32, 8.06, 10.44], "Al8": [5.21, 2.36, 2.54], "Al9": [2.79, 6.66, 9.93], "Al10": [5.79, 10.55, 2.61], "Al11": [7.37, 8.32, 4.0], "Al12": [9.44, 3.88, 0.47], "Al13": [7.8, 1.38, 5.52], "Al14": [8.97, 5.98, 2.09], "Al15": [10.79, 7.15, 8.44], "Al16": [3.87, 10.4, 11.01], "Al17": [1.21, 5.73, 1.28], "Al18": [8.58, 11.52, 2.58], "Al19": [5.78, 8.23, 9.68], "Al20": [8.44, 5.61, 4.8], "Al21": [10.71, 4.69, 6.47], "Al22": [3.26, 4.06, 3.18], "Al23": [4.01, 8.1, 4.74], "Al24": [6.09, 8.08, 6.47], "Al25": [4.8, 5.66, 8.22], "Al26": [1.66, 9.48, 9.8], "Al27": [0.92, 7.46, 5.62], "Al28": [5.47, 5.59, 3.84], "Hf29": [10.23, 8.89, 2.64], "Hf30": [9.37, 9.44, 5.95], "Hf31": [7.17, 10.64, 8.34], "Hf32": [10.33, 0.57, 7.71], "Hf33": [10.05, 2.88, 3.55], "Hf34": [2.32, 0.38, 2.7], "Hf35": [3.43, 1.25, 8.37], "Hf36": [2.83, 5.14, 5.9], "Hf37": [5.97, 4.76, 0.58], "Hf38": [10.67, 1.09, 0.13], "Hf39": [4.91, 0.54, 5.57], "Hf40": [1.71, 1.91, 5.59], "Hf41": [2.41, 3.09, 0.57], "Hf42": [7.77, 5.65, 8.47], "O43": [0.86, 5.72, 5.5], "O44": [2.72, 6.77, 0.94], "O45": [7.21, 1.45, 9.35], "O46": [5.57, 7.2, 4.8], "O47": [9.09, 5.53, 6.43], "O48": [10.81, 8.14, 6.98], "O49": [5.6, 0.9, 3.52], "O50": [2.68, 7.49, 5.71], "O51": [5.9, 4.79, 9.34], "O52": [7.29, 10.73, 6.12], "O53": [8.58, 4.13, 9.64], "O54": [1.34, 9.62, 2.91], "O55": [8.56, 1.6, 7.09], "O56": [5.67, 6.25, 2.12], "O57": [6.11, 2.66, 1.03], "O58": [10.48, 11.08, 5.95], "O59": [9.45, 4.78, 3.56], "O60": [13.15, 9.38, 0.61], "O61": [-0.23, 8.3, 4.61], "O62": [5.24, 0.49, 7.6], "O63": [3.12, 10.33, 9.27], "O64": [6.23, 6.52, 7.42], "O65": [3.43, 2.3, 2.33], "O66": [1.74, 5.21, 10.32], "O67": [4.63, 0.95, 10.21], "O68": [6.18, 8.89, 2.85], "O69": [10.48, 3.11, 5.49], "O70": [4.88, 9.38, 5.66], "O71": [2.99, 0.43, 4.6], "O72": [7.94, 4.74, 1.31], "O73": [0.72, 7.22, 2.28], "O74": [6.04, 8.93, 8.05], "O75": [3.65, 8.19, 3.02], "O76": [0.9, 1.64, 3.52], "O77": [6.84, 4.92, 4.86], "O78": [8.54, 1.55, 3.9], "O79": [2.66, 2.94, 9.29], "O80": [6.27, 2.23, 5.59], "O81": [9.27, 2.2, 1.54], "O82": [0.21, 5.32, 8.19], "O83": [8.55, 9.76, 3.69], "O84": [9.18, 7.19, 9.13], "O85": [7.08, 11.22, 1.61], "O86": [5.12, 3.91, 3.25], "O87": [10.29, 5.37, 1.04], "O88": [3.62, 1.88, 6.47], "O89": [7.38, 3.86, 7.48], "O90": [9.89, 10.69, 1.68], "O91": [5.02, 8.71, 0.38], "O92": [1.57, 3.71, 6.96], "O93": [3.66, 5.63, 4.08], "O94": [1.4, 7.78, 9.37], "O95": [8.26, 6.88, 3.54], "O96": [2.59, 3.49, 4.71], "O97": [9.1, 9.95, 7.92], "O98": [0.3, 10.55, 9.79], "O99": [7.71, 8.2, 5.74], "O100": [4.42, 7.06, 9.39], "O101": [9.05, 7.74, 1.29], "O102": [0.27, 3.23, 10.95], "O103": [1.8, 1.01, 0.75], "O104": [1.81, 4.34, 2.19], "O105": [6.94, 6.92, 10.24], "O106": [2.96, 5.63, 8.12], "O107": [7.37, 9.47, 10.03], "O108": [9.83, 1.94, 9.12], "O109": [1.49, 0.99, 7.46], "O110": [4.17, 10.64, 2.01], "O111": [4.07, 4.28, 0.65], "O112": [4.7, 4.6, 6.67], "N113": [2.55, 9.11, 7.14]}}, "gap_in_hse06_ev": 5.51, "gap_in_r2scan_ev": 4.44, "levels": [{"charges": "+1/0", "above_valence_edge_in_hse06_ev": 1.61, "below_conduction_edge_in_hse06_ev": 3.9, "above_valence_edge_in_r2scan_ev": 0.71}, {"charges": "0/−1", "above_valence_edge_in_hse06_ev": 1.95, "below_conduction_edge_in_hse06_ev": 3.56, "above_valence_edge_in_r2scan_ev": 1.13}, {"charges": "−1/−2", "above_valence_edge_in_hse06_ev": 3.84, "below_conduction_edge_in_hse06_ev": 1.67, "above_valence_edge_in_r2scan_ev": 2.83}, {"charges": "−2/−3", "above_valence_edge_in_hse06_ev": 2.74, "below_conduction_edge_in_hse06_ev": 2.77, "above_valence_edge_in_r2scan_ev": 2.03}, {"charges": "−1/−3", "above_valence_edge_in_hse06_ev": 3.29, "below_conduction_edge_in_hse06_ev": 2.22, "above_valence_edge_in_r2scan_ev": 2.43}], "vertical_levels": [{"from_charge": "+1", "to_charge": "0", "above_valence_edge_in_hse06_ev": 3.95, "below_conduction_edge_in_hse06_ev": 1.56}, {"from_charge": "0", "to_charge": "+1", "above_valence_edge_in_hse06_ev": -0.15, "below_conduction_edge_in_hse06_ev": 5.66, "notes_on_hse06": ["Here it lies within the valence band."]}, {"from_charge": "0", "to_charge": "−1", "above_valence_edge_in_hse06_ev": 3.51, "below_conduction_edge_in_hse06_ev": 2.0}, {"from_charge": "−1", "to_charge": "0", "above_valence_edge_in_hse06_ev": 0.48, "below_conduction_edge_in_hse06_ev": 5.02}, {"from_charge": "−2", "to_charge": "−1", "above_valence_edge_in_hse06_ev": 0.54, "below_conduction_edge_in_hse06_ev": 4.97}, {"from_charge": "−2", "to_charge": "−3", "above_valence_edge_in_hse06_ev": 4.5, "below_conduction_edge_in_hse06_ev": 1.01}, {"from_charge": "−3", "to_charge": "−2", "above_valence_edge_in_hse06_ev": 1.27, "below_conduction_edge_in_hse06_ev": 4.24}], "u_by_charge_in_hse06_ev": {"0": 0.34, "−1": 1.89, "−2": -1.1}, "states_in_hse06": [{"charge": "+1", "unpaired_electrons": 0, "carriers": "on or beside the defect", "lowest_of_the_charges_tried_at_fermi_levels": "below 1.61 eV", "formation_energy_in_hse06_ev": 1.83, "formation_energy_in_r2scan_ev": 2.6, "correction_included_in_hse06_ev": 0.2, "bonds_of_the_added_N": "O at 1.21, Al at 2.06, Hf at 2.30 Å", "new_bonds_between_anions": ["O70–N113 at 1.21 Å"], "other_minima": [{"uncorrected_energy_over_this_in_hse06_ev": 0.23, "unpaired_electrons": 0}], "unpaired_electrons_tried_in_either_method": [0, 2], "starts": {"HSE06": 2, "r²SCAN": 28}, "largest_force_ev_per_angstrom": 0.02, "relaxed_positions_of_atoms_that_moved_over_0.15_angstrom": {"Al23": [3.87, 7.65, 4.61], "Al24": [6.36, 7.79, 6.56], "Hf30": [9.52, 9.38, 5.89], "Hf39": [4.86, 0.71, 5.58], "Hf42": [7.88, 5.55, 8.58], "O46": [5.6, 7.37, 4.96], "O50": [2.65, 7.32, 5.81], "O52": [7.01, 10.73, 6.02], "O55": [8.42, 1.43, 7.1], "O64": [6.37, 6.35, 7.49], "O70": [3.78, 9.78, 6.46], "O71": [2.97, 0.65, 4.55], "O74": [5.99, 8.87, 7.89], "O93": [3.79, 5.76, 4.18], "O107": [7.32, 9.4, 9.9], "N113": [4.24, 9.53, 5.36]}}, {"charge": "0", "unpaired_electrons": 1, "carriers": "on or beside the defect", "lowest_of_the_charges_tried_at_fermi_levels": "above 1.61 eV and below 1.95 eV", "formation_energy_in_hse06_ev": 3.44, "formation_energy_in_r2scan_ev": 3.3, "bonds_of_the_added_N": "O at 1.34, Al at 1.96, Hf at 2.65, Hf at 2.68 Å", "new_bonds_between_anions": ["O69–N113 at 1.34 Å"], "atoms_with_most_spin": [{"atom": "N113", "spin": 0.68}, {"atom": "O69", "spin": 0.2, "from_the_added_atom_angstrom": 1.3, "bonds": "N at 1.34, Al at 1.94, Hf at 2.20 Å"}], "unpaired_electrons_tried_in_either_method": [1, 3], "starts": {"HSE06": 2, "r²SCAN": 35}, "largest_force_ev_per_angstrom": 0.004, "relaxed_positions_of_atoms_that_moved_over_0.15_angstrom": {"Al5": [4.88, 7.69, 1.85], "Al10": [5.6, 10.39, 2.61], "Al11": [7.24, 8.11, 3.97], "Al12": [9.64, 3.99, 0.28], "Al13": [8.03, 1.26, 5.47], "Al18": [8.34, 11.06, 2.62], "Al20": [8.5, 5.46, 4.8], "Al21": [10.7, 4.79, 6.64], "Hf30": [9.26, 9.34, 6.0], "Hf32": [10.25, 0.68, 7.62], "Hf33": [9.82, 2.71, 3.29], "O44": [2.89, 6.87, 0.96], "O49": [5.5, 0.76, 3.51], "O55": [8.27, 1.4, 7.29], "O58": [9.92, 11.22, 5.83], "O66": [1.89, 5.3, 10.36], "O68": [6.09, 8.75, 2.79], "O69": [9.15, 2.85, 5.38], "O76": [0.77, 1.7, 3.72], "O78": [8.33, 1.37, 3.58], "O80": [6.36, 2.13, 5.52], "O81": [9.53, 2.46, 1.35], "O83": [8.45, 9.55, 3.61], "O85": [6.9, 11.04, 1.59], "O86": [5.1, 3.82, 3.38], "O102": [0.42, 3.32, 10.55], "O103": [1.69, 1.13, 0.86], "O110": [4.0, 10.6, 2.01], "N113": [-0.48, 13.8, 6.49]}}, {"charge": "−1", "unpaired_electrons": 0, "carriers": "on or beside the defect", "lowest_of_the_charges_tried_at_fermi_levels": "above 1.95 eV and below 3.29 eV", "formation_energy_in_hse06_ev": 5.4, "formation_energy_in_r2scan_ev": 4.44, "correction_included_in_hse06_ev": 0.08, "bonds_of_the_added_N": "O at 1.46, Al at 1.89, Hf at 2.36, Hf at 2.85 Å", "new_bonds_between_anions": ["O69–N113 at 1.46 Å"], "other_minima": [{"uncorrected_energy_over_this_in_hse06_ev": 0.14, "unpaired_electrons": 0}], "unpaired_electrons_tried_in_either_method": [0, 2], "starts": {"HSE06": 2, "r²SCAN": 37}, "largest_force_ev_per_angstrom": 0.043, "relaxed_positions_of_atoms_that_moved_over_0.15_angstrom": {"Al5": [4.94, 7.73, 1.87], "Al10": [5.64, 10.42, 2.62], "Al11": [7.26, 8.13, 3.99], "Al12": [9.59, 3.95, 0.38], "Al13": [8.0, 1.31, 5.49], "Al18": [8.38, 11.09, 2.63], "Al20": [8.5, 5.43, 4.8], "Hf32": [10.26, 0.7, 7.64], "Hf33": [9.88, 2.71, 3.5], "O55": [8.28, 1.42, 7.3], "O58": [9.97, 11.22, 5.85], "O69": [9.03, 2.88, 5.36], "O78": [8.34, 1.35, 3.62], "O81": [9.54, 2.43, 1.46], "O83": [8.46, 9.55, 3.62], "O85": [6.93, 11.06, 1.6], "O102": [0.4, 3.3, 10.64], "N113": [-0.33, 13.84, 6.24]}}, {"charge": "−2", "unpaired_electrons": 1, "carriers": "on or beside the defect", "formation_energy_in_hse06_ev": 9.24, "formation_energy_in_r2scan_ev": 7.27, "correction_included_in_hse06_ev": 0.34, "bonds_of_the_added_N": "Al at 1.89, Hf at 2.14, Hf at 2.23 Å", "atoms_with_most_spin": [{"atom": "N113", "spin": 0.69}, {"atom": "O69", "spin": 0.2, "from_the_added_atom_angstrom": 2.3, "bonds": "Al at 1.84, Al at 1.92, Hf at 2.02 Å"}], "other_minima": [{"uncorrected_energy_over_this_in_hse06_ev": 0.12, "unpaired_electrons": 1}], "unpaired_electrons_tried_in_either_method": [1], "starts": {"HSE06": 2, "r²SCAN": 32}, "largest_force_ev_per_angstrom": 0.012, "relaxed_positions_of_atoms_that_moved_over_0.15_angstrom": {"Al11": [7.33, 8.09, 4.06], "Al13": [7.75, 1.54, 5.41], "Al18": [8.57, 11.67, 2.29], "Al20": [8.41, 5.1, 4.82], "Hf32": [10.3, 0.62, 7.56], "Hf33": [9.94, 2.77, 3.78], "O52": [7.17, 10.83, 6.05], "O55": [8.39, 1.48, 7.14], "O59": [9.64, 4.71, 3.46], "O61": [-0.08, 8.28, 4.59], "O69": [8.46, 3.21, 5.08], "O77": [6.66, 4.93, 4.94], "O78": [8.53, 1.22, 3.71], "O80": [6.1, 2.23, 5.56], "O81": [9.23, 2.19, 1.34], "O83": [8.6, 9.4, 3.77], "O95": [8.17, 6.59, 3.63], "N113": [-0.1, 13.82, 6.1]}}, {"charge": "−3", "unpaired_electrons": 0, "lowest_of_the_charges_tried_at_fermi_levels": "above 3.29 eV", "formation_energy_in_hse06_ev": 11.98, "formation_energy_in_r2scan_ev": 9.3, "correction_included_in_hse06_ev": 0.89, "bonds_of_the_added_N": "Al at 1.90, Hf at 2.00, Hf at 2.12, Hf at 2.67 Å", "unpaired_electrons_tried_in_either_method": [0], "starts": {"HSE06": 1, "r²SCAN": 18}, "largest_force_ev_per_angstrom": 0.009, "relaxed_positions_of_atoms_that_moved_over_0.15_angstrom": {"Al11": [7.31, 8.08, 4.06], "Al13": [7.66, 1.56, 5.34], "Al14": [9.01, 5.86, 2.19], "Al18": [8.58, 11.69, 2.26], "Al20": [8.35, 5.07, 4.83], "Hf30": [9.42, 9.3, 5.84], "Hf32": [10.31, 0.69, 7.45], "Hf33": [9.94, 2.77, 3.97], "O52": [7.1, 10.84, 6.02], "O55": [8.34, 1.49, 7.07], "O58": [10.54, 10.92, 5.82], "O59": [9.67, 4.72, 3.54], "O61": [-0.09, 8.2, 4.57], "O69": [8.21, 3.23, 4.93], "O70": [4.78, 9.3, 5.75], "O77": [6.58, 5.02, 5.02], "O78": [8.57, 1.18, 3.7], "O80": [6.0, 2.23, 5.57], "O81": [9.14, 2.14, 1.14], "O83": [8.61, 9.36, 3.78], "O86": [5.15, 3.96, 3.1], "O92": [1.76, 3.74, 7.03], "O95": [8.11, 6.55, 3.62], "O98": [0.28, 10.61, 9.64], "O108": [9.84, 2.0, 8.98], "O112": [4.64, 4.57, 6.82], "N113": [-0.06, 13.67, 6.14]}}]}